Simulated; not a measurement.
{"formula": "Ba3Ag2Sn2", "space_group": "C2/m", "property": "Mössbauer parameters", "of": {"nucleus": "119Sn"}, "method": {"name": "r²SCAN", "program": "dft", "known_error": "In our tests its isomer shifts missed 27 measured ones by 0.12 mm/s on average, and its splittings were typically a quarter off, and too large for tin(II)."}, "notes": ["The parameters are for atoms at rest. Velocities are for the γ ray of 23.87 keV. The splitting has the sign of eQVzz, for the excited level's tabulated quadrupole moment Q of −132 mb (Stone, IAEA, INDC(NDS)-0833, 2021).", "The isomer shift is against CaSnO₃ or SnO₂, from the density at the nucleus by a straight line that is fitted to the measured shifts of 27 sites. How well it ranks similar crystals hasn't been tested.", "Spin–orbit coupling is left out, which can move the gradients at and beside Sn. In our tests it moved some heavy elements' by next to nothing, and Bi's in Bi₂Se₃ by over half."], "structure": {"cell": {"a": 12.571, "b": 5.027, "c": 8.403, "beta": 109.67}, "sites": [["Ba", "2a", 0, 0, 0], ["Ba", "4i", 0.1783, 0, 0.6437], ["Ag", "4i", 0.3091, 0, 0.0703], ["Sn", "4i", 0.4729, 0, 0.6574]], "relaxed_in": "r²SCAN", "starting_structure": "a calculated one from the Alexandria database"}, "values": {"sites": {"Sn": {"isomer_shift_mm_per_s": 2.03, "quadrupole_splitting_mm_per_s": -1.14, "Vzz_1e21_V_per_m2": 13.5, "asymmetry": 0.34, "Vzz_axis": "towards a neighbouring Sn"}}}, "ground_state": {"method": "r²SCAN", "program": "dft", "energy_above_hull_meV_per_atom": 52, "magnetic_order": "none"}, "notes_on_the_results": {"notes": ["By Löwdin's projections, Sn's valence shell holds 1.43 s and 3.06 p electrons, of which the p orbital along the axis of Vzz holds 0.87 electrons, and the two across it 1.10 each on average. These counts move charge from anions to cations, so they compare only between sites with like neighbours, and to about 0.03 electron. In our tests such counts followed large changes of a gradient, but not always those of about 10%. In a few test crystals an s electron was worth about +3.6 mm/s of shift, and a p electron −0.4."]}, "run_times": {"this_property": ["r²SCAN single point with electric field gradients, 2 runs (7 atoms): 28 s (800 k-points) and 84 s (1,617 k-points) on 16 vCPUs (Intel Xeon).", "r²SCAN single point (7 atoms, 392 k-points): 24 s on 16 vCPUs (Intel Xeon).", "Together these used 36 vCPU-minutes."]}}